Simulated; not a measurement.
{"formula": "Cu2MgSiSe2S2", "space_group": "Fmm2", "property": "piezoelectric response", "method": {"name": "r²SCAN, from the Berry phases and stresses of strained cells, the Born charges and the vibrations at Γ, at 0 K", "program": "dft", "known_error": "In our tests of r²SCAN on three crystals like wurtzite, d₃₃ was 2 to 20% from the measured one, and a soft crystal's coefficients, or those whose electrons' and atoms' parts largely cancel, can be much further off."}, "notes": ["The coefficients are the independent ones of one domain, in Voigt's notation, with x along a and y in the plane of a and b. e is for a held strain, and d for a free crystal.", "The remaining notes are on the crystal's structure and ground state.", "r²SCAN puts Cu's and Ag's filled d levels too high, so such a compound's gap is typically 0.6 to 1.1 eV too narrow, and can close."], "structure": {"cell": {"a": 7.811, "b": 7.832, "c": 10.548}, "sites": [["Cu", "8b", 0.25, 0.25, 0], ["Mg", "4a", 0, 0, 0.2234], ["Si", "4a", 0, 0, 0.7328], ["Se", "8c", 0, 0.2318, 0.864], ["S", "8d", 0.2214, 0, 0.6101]], "relaxed_in": "r²SCAN", "starting_structure": "a calculated one from the Open Quantum Materials Database"}, "values": {"largest_longitudinal_e_C_per_m2": 0.32, "largest_longitudinal_d_pC_per_N": 4.1, "largest_shear_d_pC_per_N": 6.6, "size_of_hydrostatic_d_pC_per_N": 1.7, "largest_longitudinal_g_mV_m_per_N": 51.2, "largest_thickness_coupling_k2_percent": 1.1, "largest_shear_thickness_coupling_k2_percent": 1.6, "largest_clamped_film_e31f_C_per_m2": 0.33, "largest_harvesting_figure_GPa": 1.4, "e_C_per_m2": {"e15": -0.06, "e24": 0.2, "e31": -0.2, "e32": 0.3, "e33": 0.2}, "d_pC_per_N": {"d15": -1.5, "d24": 5.3, "d31": -4.3, "d32": 2.2, "d33": 3.8}, "elastic_constants_GPa": {"C11": 123, "C12": 43.3, "C13": 62.6, "C22": 124, "C23": 56.0, "C33": 91.5, "C44": 38.0, "C55": 40.6, "C66": 18.3}}, "ground_state": {"method": "r²SCAN", "program": "dft", "energy_above_hull_meV_per_atom": 25, "magnetic_order": "none"}, "notes_on_the_results": {"notes": ["The longitudinal e is largest in size along (x, y, z) = (0.00, 0.73, 0.69), at +0.32 C/m². Of that, −0.46 comes from the electrons with the atoms held, and +0.78 from the atoms' shifts.", "A plate's most nearly longitudinal thickness vibration has a coupling k² of up to 1.1%, with the plate's normal along (x, y, z) = (0.00, 0.68, 0.74). Along it, the static permittivity with the cell held is 8.9, and the stiffness against stretching is 118 GPa. A shear thickness vibration's k² is up to 1.6%, with the normal along (x, y, z) = (0.55, 0.00, 0.84). Its motion is along (x, y, z) = (0.75, 0.00, −0.66), with an e of 0.17 C/m² in size and a stiffness at zero field of 23.1 GPa. The static permittivity along that normal is 8.8.", "In a film that its substrate holds in the plane, the transverse coefficient e₃₁,f, which is the charge on its faces for a stretch in the plane, is up to 0.33 C/m² in size, with the film's normal along c. With that normal, e₃₁,f is −0.33 C/m² for a stretch along (x, y, z) = (1.00, 0.00, 0.00), against +0.18 for one across that. Of the −0.33, +0.45 comes from the electrons with the atoms held, and −0.78 from the atoms' shifts, to which the vibration at 462 cm⁻¹ (65% Si and 31% S, by kinetic energy) gives −0.40. The harvesting figure e₃₁,f²/ε is up to 1.4 GPa, with the normal along c, where the film's relative permittivity is 8.9.", "In size, the largest longitudinal d is 4.1 pC/N, along (x, y, z) = (0.00, 0.57, 0.82). The largest voltage coefficient g of a plate with electrodes on its faces, which is d over the free crystal's permittivity, both along its normal, is 51.2 mV m/N, along (x, y, z) = (0.00, 0.57, 0.82). The largest shear coefficient of any cut is 6.6 pC/N in size, with the field along (x, y, z) = (0.56, 0.00, 0.83), and the shear in a plane that contains the field. The hydrostatic coefficient, which is the polarisation that an equal pressure on all sides gives, is 1.7 pC/N in size. For a field along the polar axis, in whichever sense gives the larger result, the least of the three principal strain coefficients is −3.8 pC/N."]}, "run_times": {"this_property": ["r²SCAN DFPT Γ-point phonons, permittivity and Born charges with their ground state (8 atoms, 96 k-points, further k-points of its own for the field's response): 42 s on 16 vCPUs (AMD EPYC).", "r²SCAN single point with Berry-phase polarisation, 7 runs (8 atoms, 6×6×6 k-mesh): 40 to 57 s each on 4 vCPUs (AMD EPYC), summing to 5.6 min.", "Together these used 33 vCPU-minutes."]}}